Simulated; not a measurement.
{"formula": "C10H15Cl", "space_group": "P-1", "property": "refractive index and optical absorption", "method": {"name": "r²SCAN+rVV10 by independent particles, moved to HSE06's gap, without excitons, local fields, phonons or spin–orbit coupling", "program": "dft", "known_error": "In our tests on three crystals of molecules or rare-gas atoms the refractive index was 6 to 9% too high, partly because their relaxed cells are denser than the measured ones."}, "notes": ["The onsets rest on HSE06's gap, which is too narrow in such crystals, and leave out excitons, which lower a real edge and so take back much of that error, or reverse it. In our two tests, that gap lay 0.3 and 0.4 eV above the measured edge of absorption.", "Coordinates of k are in the reciprocal axes of the conventional cell.", "The remaining notes are on the crystal's structure and ground state.", "In a crystal of molecules, the gap in r²SCAN+rVV10 was typically 35 to 45% narrower than by G₀W₀ in our tests."], "values": {"refractive_index_at_long_wavelengths": 1.66, "electronic_permittivity": 2.77, "refractive_index_at_589_nm": 1.68, "refractive_index_at_589_nm_by_polarisation": {"at 10° from b": 1.66, "at 27° from c": 1.66, "at 33° from a": 1.72}, "birefringence_at_long_wavelengths": 0.062, "birefringence_at_589_nm": 0.066, "abbe_number": 65, "onset_of_direct_absorption_at_1_per_μm_eV": 6.95, "onset_above_band_gap_eV": 0.3, "onset_of_direct_absorption_at_10_per_μm_eV": 7.43, "direct_absorption_at_589_nm_per_μm": 0, "efficiency_of_an_ideal_solar_cell_0.5_μm_thick_by_direct_absorption_percent": 0.0}, "structure": {"cell": {"a": 6.336, "b": 6.672, "c": 10.753, "alpha": 90.53, "beta": 91.86, "gamma": 115.23}, "sites": [["C", "2i", 0.005, 0.1077, 0.3374], ["C", "2i", 0.0037, 0.0823, 0.1962], ["C", "2i", 0.0627, 0.5024, 0.316], ["C", "2i", 0.0853, 0.7626, 0.8674], ["C", "2i", 0.0687, 0.4781, 0.1744], ["C", "2i", 0.1517, 0.3472, 0.38], ["C", "2i", 0.2576, 0.1457, 0.1606], ["C", "2i", 0.3205, 0.5407, 0.1379], ["C", "2i", 0.4035, 0.4068, 0.3434], ["C", "2i", 0.4113, 0.3863, 0.2018], ["H", "2i", 0.0028, 0.5879, 0.1292], ["H", "2i", 0.0807, 0.7807, 0.9684], ["H", "2i", 0.0677, -0.0028, 0.3835], ["H", "2i", 0.1067, 0.0906, 0.8317], ["H", "2i", 0.1152, 0.5362, 0.6569], ["H", "2i", 0.1459, 0.3607, 0.4811], ["H", "2i", 0.1738, 0.6735, 0.3469], ["H", "2i", 0.2674, 0.8097, 0.8454], ["H", "2i", 0.2622, 0.1254, 0.0596], ["H", "2i", 0.3276, 0.5268, 0.0366], ["H", "2i", 0.3232, 0.0345, 0.2045], ["H", "2i", 0.4084, 0.5683, 0.8237], ["H", "2i", 0.4319, 0.7134, 0.1659], ["H", "2i", 0.4851, 0.4239, 0.6241], ["H", "2i", 0.4681, 0.2966, 0.3889], ["Cl", "2i", 0.2931, 0.9842, 0.609]], "relaxed_in": "r²SCAN+rVV10", "starting_structure": "a measured one from the Crystallography Open Database"}, "ground_state": {"method": "r²SCAN+rVV10", "program": "dft", "energy_above_hull_meV_per_atom": 52, "magnetic_order": "none"}, "notes_on_the_results": {"notes": ["Every transition is moved up by 1.10 eV, which makes the least direct gap 6.81 eV, as in HSE06. The band gap in HSE06 is 6.65 eV, and without phonons nothing is absorbed between the two.", "The transition across r²SCAN+rVV10's least direct gap, at the zone-boundary point k = (0.5, 0, −0.5), is weak: its Kane energy 2|p|²/m is 0.09 eV, as a mean over polarisations. The first transition at that point whose mean Kane energy is 1 eV or more lies 1.95 eV higher.", "Some polarisation reaches 1 per μm at 6.91 eV, and at 7.06 eV all of them do, a spread of 0.16 eV. The first polarisation lies at 32° from b and the last at 6° from b, 34° apart."]}, "run_times": {"this_property": ["HSE06 single point with band energies (52 atoms, 18 k-points, bands at 7 k-points): 20 s on 16 vCPUs (Intel Xeon).", "r²SCAN+rVV10 single point with independent-particle optics (52 atoms, 48 k-points, 24-point k-mesh for the optics, 179 bands, k·p interpolation between the k-points): 51 s on 16 vCPUs (Intel Xeon).", "r²SCAN+rVV10 single point with independent-particle optics (52 atoms, 48 k-points, 1 k-point for the optics, 83 empty bands): 20 s on 16 vCPUs (Intel Xeon).", "Together these used 24 vCPU-minutes."]}}